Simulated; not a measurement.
{"material": "amorphous Ge₅₆Ga₄₄ oxide", "family": "optical oxide films and glasses", "design": {"base": "Ge", "second": "Ga", "second_percent": 44, "third": null, "third_percent": 0, "fourth": null, "fourth_percent": 0}, "nominal_atomic_percent": {"Ga": 15.83, "Ge": 20.14, "O": 64.03}, "method": "One cell of this glass, which learned potentials quenched from the melt and DFT then relaxed. One cell's values scatter about the glass's. Springs kept the hot anions from pairing. So fast a quench leaves more disorder than a real glass has, and the composition may really crystallise or unmix. VASP then calculated the cells in r²SCAN+rVV10 at one k-point, without spin. A cell counts as relaxed if no force is over 0.15 eV/Å. A learned potential proposes how the ions follow a strain or a field, and directions in which it slides are pinned. That can leave one cell's modulus a fifth too high. The moduli are Voigt's averages, an upper bound. Neighbours are counted within 1.32 times the cation's usual distance to its three nearest anions, and their means are over the cations. The mean bond length averages each kind of bond's median. The formation energy is from the elements' crystals and molecules, whose runs had their own cutoff and k-meshes, with no correction. The electrons' responses are plain r²SCAN's. The spectrum is of independent electrons on a finer mesh, with the empty bands raised by HSE06's shift. Tauc's line is fitted where α is 30,000 to 200,000 per cm, and no gap is given where it ends well below the cells' lowest transitions. The index is at 633 nm, from ε∞ in a finite field, with that spectrum's dispersion.", "check_against_measurements": {"summary": "Against measurements on dense films and bulk glasses of oxides and oxynitrides, this method's mean error, and its root-mean-square error in a change, were: density 1% low and 5% (45 cases); Young's modulus 18% low and 21% (29 cases); index 1% high and 3% (34 cases); dielectric constant κ 3% low and 37% (76 cases); Tauc gap 13% low and 23% (31 cases, and 1 with no value). Over amorphous materials of all sorts, they were 1% high and 2% for 50 bond lengths, and 1% high and 13% for 53 coordination numbers. No formation energy or thermal conductivity was compared.", "properties": {"density": {"bar": "met", "least_change_taken_as_resolved": "12%"}, "Young's modulus": {"bar": "missed, with an error in a change of 21% (23% among films), against a bar of 11% and 64% for predicting no change", "least_change_taken_as_resolved": "26%"}, "refractive index": {"bar": "missed, with an error in a change of 4.1% among films, against a bar of 3.5% and 19% for predicting no change", "least_change_taken_as_resolved": "7%"}, "dielectric constant κ": {"bar": "missed, with an error in a change of 37% (45% among films), against a bar of 15% and 90% for predicting no change", "least_change_taken_as_resolved": "57%"}, "Tauc gap": {"bar": "missed, with an error in a change of 23%, against a bar of 9% and 39% for predicting no change", "least_change_taken_as_resolved": "26%"}, "mean bond length": {"bar": "missed, with an error in a change of 2.7% among films, against a bar of 2% and 22% for predicting no change", "least_change_taken_as_resolved": "4%"}, "mean coordination number": {"bar": "missed, with an error in a change of 13% (15% among films), against a bar of 10% and 69% for predicting no change", "least_change_taken_as_resolved": "17%"}}}, "atoms_in_the_cell": {"Ga": 16, "Ge": 21, "O": 66}, "density_g_per_cm3": 4.272, "youngs_modulus_gpa": 70.842, "mean_coordination": 4.351, "mean_bond_length_angstrom": 1.816, "formation_energy_ev_per_atom": -1.812, "static_dielectric_constant": 8.754, "refractive_index": 1.743, "bulk_modulus_gpa": 53.782, "shear_modulus_gpa": 27.663, "electronic_dielectric_constant": 2.965, "hse06_gap_between_levels_at_gamma_ev": 3.948, "failures": [], "structure_from_the_learned_potential": {"cubic_cell_side_angstrom": 11.356, "positions_angstrom": {"Ga": [[1.873, 9.962, 4.408], [0.454, 1.282, 1.463], [10.392, 5.964, 5.98], [3.222, 1.922, 6.375], [0.412, 10.015, 7.983], [1.456, 3.707, 11.194], [5.326, 0.454, 11.141], [2.73, 2.861, 3.042], [0.11, 1.746, 6.563], [3.172, 11.271, 1.688], [8.855, 1.919, 1.744], [1.852, 2.992, 8.374], [1.684, 4.377, 5.341], [4.988, 3.993, 8.659], [7.649, 1.338, 4.823], [9.131, 0.614, 7.827]], "Ge": [[8.386, 4.546, 4.273], [4.574, 3.732, 0.584], [1.768, 7.691, 6.026], [10.463, 0.258, 4.084], [6.444, 6.891, 8.579], [10.391, 3.92, 8.483], [5.655, 1.557, 2.56], [1.007, 6.591, 0.928], [1.967, 0.38, 10.254], [6.15, 1.311, 7.917], [6.872, 5.756, 1.561], [4.748, 11.133, 5.321], [3.493, 8.243, 2.135], [4.146, 6.185, 6.467], [5.902, 8.503, 0.009], [10.402, 8.364, 10.555], [10.997, 4.302, 2.667], [5.663, 8.226, 4.606], [8.342, 10.812, 10.867], [8.616, 5.394, 10.416], [8.124, 7.414, 5.86]], "O": [[9.388, 3.496, 2.575], [10.029, 2.317, 7.759], [5.543, 0.578, 9.342], [4.993, 8.096, 3.025], [2.604, 2.699, 4.908], [0.875, 6.196, 5.72], [6.917, 7.422, 0.934], [1.235, 4.089, 3.461], [5.892, 0.663, 4.342], [9.817, 7.705, 5.89], [4.757, 0.883, 6.752], [5.47, 6.792, 5.535], [9.329, 9.499, 0.063], [4.257, 8.645, 0.567], [2.648, 9.758, 2.512], [8.851, 11.354, 4.631], [1.824, 10.588, 9.014], [5.138, 5.764, 7.924], [3.46, 0.013, 11.212], [1.584, 5.514, 11.086], [8.386, 1.036, 0.224], [7.995, 4.851, 0.596], [7.372, 5.542, 3.204], [0.685, 0.181, 0.064], [6.593, 10.223, 11.299], [3.078, 11.315, 4.916], [4.605, 2.808, 3.066], [3.384, 5.085, 5.437], [2.541, 8.25, 4.555], [7.37, 1.717, 2.789], [10.712, 11.331, 7.165], [10.172, 4.923, 4.346], [7.169, 5.589, 9.442], [0.573, 3.823, 9.378], [5.025, 0.055, 1.853], [7.32, 7.796, 7.406], [9.535, 6.842, 10.471], [10.269, 0.813, 2.346], [5.772, 8.064, 9.677], [0.422, 8.104, 0.26], [7.869, 3.107, 5.079], [10.755, 8.879, 8.964], [0.733, 3.624, 6.768], [6.368, 3.005, 8.087], [1.766, 1.359, 7.371], [0.2, 10.31, 3.881], [3.537, 3.331, 7.684], [7.394, 8.349, 4.557], [4.341, 4.184, 10.297], [10.041, 5.371, 7.663], [2.204, 2.145, 10.098], [2.374, 6.949, 2.004], [3.02, 7.297, 7.203], [11.042, 5.847, 1.838], [5.561, 2.198, 0.654], [7.502, 0.813, 6.87], [8.383, 11.055, 9.171], [8.137, 5.651, 5.699], [1.094, 9.239, 6.448], [2.061, 1.19, 2.396], [9.361, 3.923, 9.913], [2.925, 3.474, 1.158], [11.152, 1.686, 4.793], [5.253, 5.127, 1.392], [0.207, 3.102, 1.138], [5.146, 9.516, 5.686]]}}, "structure_relaxed_by_dft": {"cubic_cell_side_angstrom": 11.285, "positions_angstrom": {"Ga": [[1.843, 9.883, 4.394], [0.403, 1.259, 1.406], [10.319, 5.932, 5.992], [3.218, 1.895, 6.331], [0.435, 9.928, 7.888], [1.439, 3.682, 11.115], [5.285, 0.447, 11.111], [2.677, 2.841, 3.015], [0.114, 1.747, 6.484], [3.13, 11.176, 1.687], [8.752, 1.96, 1.691], [1.87, 2.99, 8.314], [1.67, 4.356, 5.287], [5.015, 3.969, 8.625], [7.593, 1.348, 4.812], [9.079, 0.566, 7.735]], "Ge": [[8.351, 4.529, 4.259], [4.535, 3.743, 0.602], [1.823, 7.609, 5.957], [10.365, 0.247, 4.022], [6.425, 6.871, 8.519], [10.295, 3.867, 8.457], [5.601, 1.555, 2.574], [1.0, 6.554, 0.904], [1.972, 0.373, 10.144], [6.127, 1.265, 7.902], [6.806, 5.745, 1.594], [4.724, 11.027, 5.308], [3.446, 8.151, 2.184], [4.179, 6.097, 6.381], [5.816, 8.438, 0.02], [10.35, 8.325, 10.493], [10.911, 4.299, 2.649], [5.683, 8.163, 4.566], [8.257, 10.742, 10.795], [8.561, 5.345, 10.393], [8.142, 7.452, 5.844]], "O": [[9.288, 3.509, 2.583], [9.936, 2.285, 7.688], [5.453, 0.554, 9.305], [5.014, 8.065, 2.979], [2.533, 2.647, 4.879], [0.881, 6.147, 5.683], [6.895, 7.386, 0.912], [1.235, 4.101, 3.415], [5.842, 0.656, 4.321], [9.841, 7.731, 5.921], [4.734, 0.849, 6.736], [5.516, 6.699, 5.458], [9.278, 9.459, 0.075], [4.171, 8.554, 0.581], [2.586, 9.672, 2.507], [8.768, 11.261, 4.614], [1.858, 10.48, 8.916], [5.163, 5.713, 7.846], [3.421, 11.261, 11.144], [1.565, 5.496, 10.961], [8.225, 1.057, 0.196], [7.884, 4.782, 0.62], [7.33, 5.569, 3.235], [0.606, 0.222, 11.232], [6.528, 10.144, 11.236], [3.06, 11.239, 4.88], [4.548, 2.807, 3.079], [3.387, 5.047, 5.317], [2.599, 8.164, 4.48], [7.314, 1.764, 2.8], [10.66, 11.231, 7.056], [10.144, 4.9, 4.331], [7.14, 5.559, 9.383], [0.546, 3.725, 9.344], [4.986, 0.044, 1.858], [7.293, 7.82, 7.372], [9.499, 6.786, 10.462], [10.138, 0.799, 2.285], [5.702, 8.022, 9.606], [0.454, 8.099, 0.267], [7.801, 3.123, 5.111], [10.675, 8.815, 8.881], [0.721, 3.617, 6.729], [6.396, 2.956, 8.081], [1.754, 1.343, 7.334], [0.175, 10.228, 3.823], [3.558, 3.333, 7.612], [7.412, 8.36, 4.52], [4.324, 4.22, 10.243], [10.004, 5.369, 7.702], [2.277, 2.135, 10.025], [2.352, 6.832, 2.023], [3.064, 7.218, 7.142], [10.932, 5.83, 1.79], [5.514, 2.205, 0.674], [7.44, 0.768, 6.8], [8.286, 10.98, 9.091], [8.182, 5.675, 5.697], [1.171, 9.187, 6.344], [1.998, 1.166, 2.369], [9.283, 3.852, 9.902], [2.881, 3.458, 1.149], [11.037, 1.702, 4.713], [5.173, 5.141, 1.45], [0.162, 3.099, 1.129], [5.124, 9.41, 5.686]]}}, "run_times": ["melt and quench on the learned potential PET-MAD-S 1.6 (with VASP's single points, to correct its pressure), 6 runs (100 to 103 atoms): 2,018 to 3,803 s each on 16 vCPUs (AMD EPYC).", "r²SCAN+rVV10 relaxation in VASP, 6 runs (100 to 103 atoms): 645 to 1,723 s each on 16 vCPUs (AMD EPYC, Intel Xeon).", "r²SCAN response to a field in VASP, 4 runs (100 to 103 atoms): 2,214 to 3,239 s each on 16 vCPUs (AMD EPYC, Intel Xeon).", "r²SCAN+rVV10 force constants in VASP, 4 runs (100 to 103 atoms): 1,206 to 1,674 s each on 16 vCPUs (AMD EPYC, Intel Xeon).", "r²SCAN+rVV10 elastic constants in VASP, 5 runs (100 to 103 atoms): 1,847 to 3,356 s each on 16 vCPUs (AMD EPYC, Intel Xeon).", "HSE06 levels in VASP, 4 runs (100 to 103 atoms): 339 to 414 s each on 16 vCPUs (AMD EPYC, Intel Xeon).", "r²SCAN optical spectrum in VASP, 4 runs (100 to 103 atoms): 1,525 to 2,446 s each on 16 vCPUs (AMD EPYC, Intel Xeon).", "r²SCAN response to a field in VASP (again, by damped steps, as the Born charges had missed their sum rule), 2 runs (100 to 103 atoms): 3,160 to 5,196 s each on 16 vCPUs (AMD EPYC, Intel Xeon).", "r²SCAN+rVV10 elastic constants in VASP, with no result: 3,745 s on 16 vCPUs (AMD EPYC)."]}